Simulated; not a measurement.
{"formula": "SrMgVF6", "space_group": "P-31c", "property": "electric field gradients and quadrupole couplings", "method": {"name": "r²SCAN+U (U = 1 eV on V)", "program": "dft", "known_error": "In our tests on 74 crystals, none a known magnet or with a U, 83 quadrupole couplings lay typically 10% from the measured ones, but small ones can be far off, and in four salts with nearly degenerate d orbitals Fe's Mössbauer splittings were mostly 1.6 to 3 times too large."}, "notes": ["The gradients are for atoms at rest. Vzz is the tensor's principal value of largest size. A coupling is the size of eQVzz/h, for the isotope's tabulated quadrupole moment Q (Stone, IAEA, INDC(NDS)-0833, 2021).", "The gradients are those of the magnetic state, whose order, uneven filling of the orbitals or slight distortion can give a site a gradient or an asymmetry that the structure's symmetry forbids. Where it makes a site's atoms differ, the largest is given. An NQR line leaves out the hyperfine field of that order, which would split it.", "The remaining notes are on the crystal's structure and ground state.", "In our tests on five chlorides and bromides, the gap in r²SCAN with a U was up to 1.5 eV too narrow. We have tested no fluoride, whose gap may be several eV too narrow.", "r²SCAN+U can choose the wrong magnetic order, or give one to a crystal that really has none."], "caution": "The crystal's structure or ground state is in some doubt; see the notes after the results.", "values": {"sites": {"Sr": {"Vzz_1e21_V_per_m2": -2.6, "asymmetry": 0.0, "isotope": "87Sr", "quadrupole_coupling_size_MHz": 19.2, "highest_NQR_line_MHz": 3.2}, "Mg": {"Vzz_1e21_V_per_m2": 0.3, "asymmetry": 0.0, "isotope": "25Mg", "quadrupole_coupling_size_MHz": 1.43, "highest_NQR_line_MHz": 0.429}, "V": {"Vzz_1e21_V_per_m2": 0.85, "asymmetry": 0.0, "Vzz_axis": "along c", "isotope": "51V", "quadrupole_coupling_size_MHz": 1.07, "highest_NQR_line_MHz": 0.229}, "F": {"Vzz_1e21_V_per_m2": -3.75, "asymmetry": 0.63}}}, "structure": {"cell": {"a": 5.352, "c": 10.333}, "sites": [["Sr", "2b", 0, 0, 0], ["Mg", "2c", "1/3", "2/3", 0.25], ["V", "2d", "2/3", "1/3", 0.25], ["F", "12i", 0.0136, 0.3672, 0.144]], "relaxed_in": "r²SCAN+U (U = 1 eV on V)", "starting_structure": "a calculated one from the Alexandria database"}, "ground_state": {"method": "r²SCAN+U", "program": "dft", "energy_above_hull_meV_per_atom": 29, "magnetic_order": "ferromagnetic", "kind_of_order_is_decided_in_this_method": false}, "notes_on_the_results": {"notes": ["By Löwdin's projections, V's d orbitals hold 3.50 electrons, and dxy + dx²−y² − (dxz + dyz)/2 − dz² is −0.06, with z along the axis of Vzz. These counts move charge from anions to cations, so they compare only between sites with like neighbours, and to about 0.03 electron. A positive imbalance makes Vzz more positive, but uneven p orbitals, which aren't counted, often outweigh it.", "The remaining notes are on the crystal's structure and ground state.", "The magnetic order is undecided, since the lowest states are too close to rank with confidence.", "The gap depends on the order: in r²SCAN+U and on the same k-points, another state, with opposed spins and no net moment, has a gap that is 0.12 eV wider."]}, "run_times": {"this_property": ["r²SCAN+U single point with electric field gradients (18 atoms, 196 k-points, spin-polarised): 15 s on 16 vCPUs (AMD EPYC).", "r²SCAN+U single point (18 atoms, 196 k-points, spin-polarised): 24 s on 16 vCPUs (AMD EPYC).", "Together these used 10 vCPU-minutes."]}}